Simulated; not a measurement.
{"series": "Loss of a proton from Ta(V) with n × oxalate, at a net charge of 0", "what_changes": "the number of ligands, n", "about": "These values are gathered from the members' own records, and the series may have further members that aren't given here. A pair of members is compared in the methods that have both. The methods disagree on it if two put it in opposite orders, each by more than any stated margin, and it's otherwise too close to tell if one is within that margin. Signs are counted likewise. A percentage is null where the mean size is within the margin. Agreement between methods doesn't show that they're right.", "quantities": [{"quantity": "pKa, with 12 outer waters", "methods_and_checks": ["Single points in def2-TZVPD and SMD water, with any CCSD(T) in a local approximation (DLPNO) and near its basis limit, on B3LYP-D4's structures and vibrations of the lowest forms that a learned potential proposed, at 25 °C. Any CCSD(T) has ωB97M-V's outer waters. All methods share their arrangements, which scatter by about 6 kJ/mol a solute, so small differences between members may be chance. Against 183 pKa values of complexes and oxoacids that were measured, or follow from measured constants, ωB97M-V's values with 12 outer waters were 1.6 powers of ten off on average (26% of their mean size), with a mean error of −0.3. The other methods' average misses were: PBE0-D3(BJ) 2.2, r²SCAN-D4 2.6, CCSD(T) 2.1 (on 81). Between like-charged cases that differ only in the ion or the ligand, the 1548 changes were off by 55% of their measured mean size, and 90% of the 1221 of a power of ten or more had the right sign. Within one oxidation state, the 563 changes were off by 80% of their measured mean size, and 85% of the 362 of a power of ten or more had the right sign. The check of ωB97M-V, whose marks were 2 powers of ten, 50% and 85%, was missed. ", "The local approximation can err more for a metal's oxo ions than for other species. On seven such reactions it was within 0.04 eV of canonical CCSD(T) for four, and off by 1.0, 2.2 and 2.3 powers of ten for the rest, the last being for HMnO₄'s pKa with no outer waters, which it puts at −2.0 against the canonical −4.3 (about 50% off)."], "members": [{"member": "n = 1", "note": "[Ta(C₂O₄)(OH)₃(H₂O)] ⇌ [Ta(C₂O₄)(OH)₄]⁻ + H⁺.", "ωB97M-V": -0.3, "PBE0-D3(BJ)": -0.5, "r²SCAN-D4": -1.2, "CCSD(T)": 1.0}, {"member": "n = 2", "note": "[TaO(C₂HO₄)(C₂O₄)(H₂O)₂] ⇌ [Ta(C₂O₄)₂(OH)₂(H₂O)]⁻ + H⁺.", "ωB97M-V": -0.8, "PBE0-D3(BJ)": -1.8, "r²SCAN-D4": -2.1}]}, {"quantity": "pKa, with no outer waters", "methods_and_checks": ["Single points in def2-TZVPD and SMD water, with any CCSD(T) in a local approximation (DLPNO) and near its basis limit, on B3LYP-D4's structures and vibrations of the lowest forms that a learned potential proposed, at 25 °C. Each species' form was chosen by ωB97M-V, allowing for outer waters, and so needn't be its lowest without them, or in another method. Against 184 pKa values of complexes and oxoacids that were measured, or follow from measured constants, ωB97M-V's values with no outer waters were 3.7 powers of ten off on average (61% of their mean size), with a mean error of −1.6. The other methods' average misses were: PBE0-D3(BJ) 3.7, r²SCAN-D4 3.6, LC-ωPBE-D3(BJ) 3.8, CCSD(T) 4.3 (on 98). Between like-charged cases that differ only in the ion or the ligand, the 1583 changes were off by 91% of their measured mean size, and 87% of the 1256 of a power of ten or more had the right sign. Within one oxidation state, the 564 changes were off by 118% of their measured mean size, and 85% of the 363 of a power of ten or more had the right sign. The check of ωB97M-V, whose marks were 2 powers of ten, 50% and 85%, was missed. ", "The local approximation can err more for a metal's oxo ions than for other species. On seven such reactions it was within 0.04 eV of canonical CCSD(T) for four, and off by 1.0, 2.2 and 2.3 powers of ten for the rest, the last being for HMnO₄'s pKa with no outer waters, which it puts at −2.0 against the canonical −4.3 (about 50% off)."], "members": [{"member": "n = 1", "note": "[Ta(C₂O₄)(OH)₃(H₂O)] ⇌ [Ta(C₂O₄)(OH)₄]⁻ + H⁺.", "ωB97M-V": -0.4, "PBE0-D3(BJ)": 2.1, "r²SCAN-D4": 0.8, "LC-ωPBE-D3(BJ)": 2.0, "CCSD(T)": 2.5}, {"member": "n = 2", "note": "[TaO(C₂HO₄)(C₂O₄)(H₂O)₂] ⇌ [Ta(C₂O₄)₂(OH)₂(H₂O)]⁻ + H⁺.", "ωB97M-V": -9.6, "PBE0-D3(BJ)": -7.2, "r²SCAN-D4": -8.8, "LC-ωPBE-D3(BJ)": -7.3}]}]}